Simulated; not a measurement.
{"formula": "TaCl4", "space_group": "C2/m", "property": "relaxed structure and ground state", "method": {"name": "r²SCAN", "program": "ABINIT 10.8.3", "in_general": "The crystal is relaxed with density functional theory in ABINIT, a plane-wave PAW code, using r²SCAN, a meta-GGA functional, with spin. DFT starts from a learned potential's guess (PET-MAD or PET-OMat) where that lies near the starting structure, and from the starting structure too where the guess goes far. A few collinear magnetic orders are tried wherever a moment survives, and the relaxation keeps the starting symmetry unless such an order lowers it. All this is at 0 K, for perfectly ordered crystals, without zero-point energy, spin–orbit coupling, a Hubbard U or long-range dispersion forces. ABINIT's PAW files are the JTH set, which was made with PBE."}, "structure": {"cell": {"a": 12.261, "b": 6.789, "c": 8.397, "beta": 131.26}, "sites": [["Ta", "4g", 0, 0.2184, 0], ["Cl", "4i", 0.2075, 0, 0.1783], ["Cl", "4i", 0.3207, 0, 0.8459], ["Cl", "8j", 0.0235, 0.2443, 0.2951]], "relaxed_in": "r²SCAN", "starting_structure": "a measured one from the Crystallography Open Database", "before_relaxation": {"space_group": "C2/m", "cell": {"a": 11.898, "b": 6.775, "c": 8.145, "beta": 131.53}, "sites": [["Ta", "4g", 0, 0.2203, 0], ["Cl", "4i", 0.2129, 0, 0.1855], ["Cl", "4i", 0.3129, 0, 0.8363], ["Cl", "8j", 0.023, 0.2438, 0.3017]]}}, "values": {"volume_Å3_per_atom": 26.27, "density_g_per_cm3": 4.08, "formation_energy_eV_per_atom": -1.56, "band_gap_eV": 1.45, "least_direct_gap_eV": 1.47, "magnetic_order": "none"}, "measured": ["Measured at an unlisted temperature: a = 11.898 Å, b = 6.775 Å, c = 8.145 Å and β = 131.53° (Zeitschrift für Kristallographie 211, 818, 1996; COD 8103875). The relaxed volume is 6.9% larger. In the measured cell, the relaxed fractional coordinates put every atom within 0.08 Å of its measured place."], "notes_on_the_results": {"notes": ["Relaxed TaCl₄: space group C2/m, 10 atoms in the primitive cell, 26.27 Å³ per atom, 4.08 g/cm³", "Neighbours: Ta has 6 Cl (2 at 2.31, 2 at 2.43 and 2 at 2.53 Å) and 1 Ta at 2.97 Å [TaCl₆ octahedron, angles 82 to 105°]. Cl1 has 2 Ta at 2.43 Å (75° apart). Cl2 has 2 Ta at 2.53 Å (98° apart). Cl3 has 1 Ta at 2.31 Å.", "The strongest bonds, judged by their lengths, form chains, and the shortest contact between those is Cl–Cl at 3.74 Å.", "Formation energy: −1.560 eV per atom, from bcc Ta (space group Im-3m) and Cl₂ molecules.", "Magnetism: no moments survive from a start with parallel spins.", "Band gap (r²SCAN): 1.45 eV, indirect, from a point near k = (0.39, 0.06, −0.67) to Γ. The least direct gap is 1.47 eV, at Γ. Here k is in the reciprocal axes of the conventional cell."]}, "run_times": {"this_calculation": ["ABINIT, r²SCAN single point (10 atoms, 24 k-points, spin-polarised, light settings): 2.4 min on 16 vCPUs (Intel Xeon).", "The learned potential PET-OMat, finite-difference Hessian to precondition DFT's relaxation, 2 runs (10 atoms): 7 to 8 s each on 4 vCPUs.", "ABINIT, r²SCAN relaxation, 2 runs (10 atoms): 9.4 min (100 k-points, 3 steps) and 15 min (24 k-points, 8 steps) on 16 vCPUs (Intel Xeon).", "ABINIT, r²SCAN single point with band energies (10 atoms, 45 k-points, bands at 85 k-points): 3.0 min on 16 vCPUs (Intel Xeon).", "Together these used 7.9 vCPU-hours."]}}